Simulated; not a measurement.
{"formula": "Ca4CePu3N8", "space_group": "R-3m", "property": "Bader charges", "method": {"name": "r²SCAN, with Bader's analysis of the density", "program": "our DFT code", "known_error": "In our tests on over 100 crystals, our DFT code's and VASP's mean charges of an element differed by 0.01 e in the median, and by about 0.3 e at most, in perchlorates, where our DFT code's match a calculation with all the electrons."}, "notes": ["A Bader charge is not an oxidation state: in a salt it's usually smaller, and in an alloy it also counts how the atoms share the space.", "Our own script averages the atoms' charges, and gives any maximum of the density on a bond between two like atoms of a non-metal or metalloid to those atoms.", "The values leave out spin–orbit coupling.", "The remaining notes are on the crystal's structure and ground state.", "A partly filled 5f shell has several states in r²SCAN, and a calculation can end in one that is up to 0.1 eV per atom above the lowest, with another gap and another ranking of the magnetic orders.", "r²SCAN puts the filled 5f levels of plutonium too high and the empty ones too low, so the real gap may be much wider than r²SCAN's.", "With spin–orbit coupling a gap in r²SCAN is usually too narrow, so it needn't be nearer the real one than the gap without.", "r²SCAN can choose the wrong magnetic order, or give one to a crystal that really has none."], "caution": "The crystal's structure or ground state is in some doubt; see the notes after the results.", "values": {"mean_charges_e": {"Ca": 1.46, "Ce": 1.95, "Pu": 2.0, "N": -1.72}, "mean_basin_volumes_Å3": {"Ca": 12.5, "Ce": 16.5, "Pu": 16.9, "N": 15.9}}, "structure": {"cell": {"a": 7.036, "c": 17.077}, "sites": [["Ca", "3a", 0, 0, 0], ["Ca", "9e", 0.5, 0, 0], ["Ce", "3b", 0, 0, 0.5], ["Pu", "9d", 0.5, 0, 0.5], ["N", "6c", 0, 0, 0.2386], ["N", "18h", 0.1646, 0.8354, 0.0927]], "relaxed_in": "r²SCAN", "starting_structure": "a calculated one from the Alexandria database"}, "ground_state": {"method": "r²SCAN", "program": "our DFT code", "energy_above_hull_meV_per_atom": 0, "magnetic_order": "antiferromagnetic"}, "notes_on_the_results": {"notes": ["The remaining notes are on the crystal's structure and ground state.", "The ground state's moments on plutonium are the spins alone, without the orbital moments that spin–orbit coupling brings. The real moments on plutonium, and their order, may be quite different, or they may vanish.", "In its magnetic order, a distortion strains the crystal by up to 0.3% and shifts atoms by up to 0.02 Å, which is averaged out in the structure that is given.", "The ground state's band edges weren't searched for again with spin–orbit coupling, so its gap with that may be too wide."]}, "run_times": {"this_property": ["Our DFT code, r²SCAN single point with Bader charges (32 atoms, 108 k-points, spin-polarised): 4.8 min on 16 vCPUs (Intel Xeon)."]}}